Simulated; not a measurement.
{"formula": "AsF3", "space_group": "Pna2_1", "property": "spin–orbit splittings at the band edges", "method": {"name": "r²SCAN with spin–orbit coupling", "program": "dft", "known_error": "In our tests on 11 semiconductors with no atom heavier than tellurium, r²SCAN's split-off energies were typically 5% under the measured ones (in Carrier and Wei, arXiv:cond-mat/0403409), while its gaps are usually too narrow, and its spin splittings have had only one test against measurement (Sakano et al., arXiv:1205.3005)."}, "notes": ["The bands, and so the gap, were made self-consistent with spin–orbit coupling, with no atom moved.", "Coordinates of k are in the reciprocal axes of the conventional cell.", "The remaining notes are on the crystal's structure and ground state.", "In a crystal of molecules, the gap in r²SCAN+rVV10 was typically 35 to 45% narrower than by G₀W₀ in our tests."], "values": {"r²SCAN_gap_without_the_coupling_eV": 5.75, "r²SCAN_gap_with_the_coupling_eV": 5.74, "valence_top_at": "Γ", "conduction_bottom_at": "near k = (0.5, 0.48, 0.46)", "valence_spin_splitting_meV": 0, "valence_spin_splitting_coefficient_α_eV_Å": "under 0.05", "conduction_spin_splitting_meV": 6}, "structure": {"cell": {"a": 6.732, "b": 5.005, "c": 7.13}, "sites": [["As", "4a", 0.2067, 0.0428, 0], ["F", "4a", 0.0605, 0.4093, 0.4472], ["F", "4a", 0.1882, 0.8223, 0.6103], ["F", "4a", 0.1881, 0.8727, 0.2136]], "relaxed_in": "r²SCAN+rVV10", "starting_structure": "a calculated one from the Materials Project"}, "ground_state": {"method": "r²SCAN+rVV10", "program": "dft", "energy_above_hull_meV_per_atom": 0, "magnetic_order": "none"}, "notes_on_the_results": {"notes": ["Without the coupling, neither edge is a threefold level that lies clear of the other bands, so no split-off energy is given.", "Spins at the valence edge: the band's two branches lie within 1 meV of each other. Near Γ they have no splitting that is linear in k, or one with a coefficient under 0.05 eV Å. The fit gives about 0.030, which is too small to be resolved here.", "Spins at the conduction edge: the band's two branches lie 5.9 meV apart. The edge lies 0.045 Å⁻¹ from the zone-boundary point k = (0.5, 0.5, 0.5), where time reversal makes them meet, and 10 meV lower than the band there. That is more than the splitting, so the edge has been moved by something else, and no linear coefficient describes it."]}, "run_times": {"this_property": ["r²SCAN single point, 2 runs (16 atoms): 11 s (48 k-points) and 23 s (160 k-points) on 4 vCPUs (AMD EPYC).", "r²SCAN single point with band energies (16 atoms, 48 k-points, bands at 79 k-points): 10 s on 16 vCPUs (AMD EPYC).", "r²SCAN single point with band energies, 2 runs (16 atoms, 48 k-points, bands at 8 k-points): 13 to 15 s each on 4 vCPUs (AMD EPYC).", "r²SCAN+SOC single point with band energies (16 atoms, 48 k-points, with a search for the band edges over many further k-points): 46 s on 16 vCPUs (AMD EPYC).", "Together these used 19 vCPU-minutes."]}}